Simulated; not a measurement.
{"material": "amorphous As₄₆Se₁₉Te₁₉S₁₆", "family": "infrared chalcogenide glasses", "design": {"base": "As", "second": "S", "second_percent": 16, "third": "Te", "third_percent": 19, "fourth": "Se", "fourth_percent": 19}, "nominal_atomic_percent": {"As": 46.0, "S": 16.0, "Se": 19.0, "Te": 19.0}, "method": "One cell of this glass, which learned potentials quenched from the melt and DFT then relaxed. One cell's values scatter about the glass's. The melts were cooled under a load, which was chosen to bring six trial glasses near their measured densities. So fast a quench leaves more disorder than a real glass has, and the composition may really crystallise or unmix. VASP then calculated the cells in r²SCAN+rVV10 at one k-point, without spin. A cell counts as relaxed if no force is over 0.15 eV/Å. A learned potential proposes how the ions follow a strain or a field, and directions in which it slides are pinned. That can leave one cell's modulus a fifth too high. The moduli are Voigt's averages, an upper bound. Neighbours are counted within 0.4 Å of the sum of their covalent radii but not across four-membered rings, and their means are over the atoms. The mean bond length averages each kind of bond's median. The formation energy is from the elements' crystals and molecules, whose runs had their own cutoff and k-meshes, with no correction. The electrons' responses are plain r²SCAN's. The spectrum is of independent electrons on a finer mesh, with the empty bands raised by HSE06's shift. Tauc's line is fitted where α is 100,000 to 400,000 per cm. The index is at 1550 nm, from that spectrum alone. The index leaves out the defects' absorption, below the Tauc gap or under 0.25 eV in r²SCAN. A nearly gapless cell's index can be a fifth from the others'.", "check_against_measurements": {"summary": "Against measurements on chalcogenide films and glasses, this method's mean error, and its root-mean-square error in a change, were: density 3% low and 4% (32 cases, and 1 with no value); Young's modulus 14% low and 20% (32 cases); index 7% high and 11% (18 cases); dielectric constant κ 4% high and 24% (8 cases, and 2 with no value); Tauc gap 22% low and 29% (27 cases). Over amorphous materials of all sorts, they were 1% high and 2% for 50 bond lengths, and 1% high and 13% for 53 coordination numbers. Between like materials the Tauc gap did no better than predicting no change. There were too few cases to judge dielectric constant κ. No formation energy or thermal conductivity was compared.", "properties": {"density": {"bar": "met", "least_change_taken_as_resolved": "10%"}, "Young's modulus": {"bar": "missed, with an error in a change of 20%, against a bar of 13% and 44% for predicting no change", "least_change_taken_as_resolved": "22%"}, "refractive index": {"bar": "missed, with an error in a change of 11%, against a bar of 3.5% and 22% for predicting no change", "least_change_taken_as_resolved": "13%"}, "mean bond length": {"bar": "missed, with an error in a change of 2.7% among films, against a bar of 2% and 22% for predicting no change", "least_change_taken_as_resolved": "4%"}, "mean coordination number": {"bar": "missed, with an error in a change of 13% (15% among films), against a bar of 10% and 69% for predicting no change", "least_change_taken_as_resolved": "17%"}}, "failed": {"Tauc gap, between like materials": "an error in a change of 29%, against a bar of 9% and 24% for predicting no change"}}, "atoms_in_the_cell": {"As": 46, "S": 16, "Se": 19, "Te": 19}, "density_g_per_cm3": 4.424, "youngs_modulus_gpa": 16.73, "mean_coordination": 2.48, "mean_bond_length_angstrom": 2.467, "formation_energy_ev_per_atom": 0.024, "bulk_modulus_gpa": 13.631, "shear_modulus_gpa": 6.457, "failures": [], "structure_from_the_learned_potential": {"cubic_cell_side_angstrom": 14.296, "positions_angstrom": {"As": [[7.192, 0.047, 5.889], [12.873, 2.029, 2.257], [1.095, 6.553, 6.691], [9.587, 8.684, 4.459], [6.959, 6.037, 14.031], [13.292, 9.705, 9.741], [3.001, 11.172, 14.08], [1.575, 9.8, 8.205], [5.631, 10.0, 12.302], [11.978, 6.284, 5.775], [2.774, 9.479, 1.647], [10.61, 0.934, 5.309], [3.635, 2.159, 11.351], [6.503, 11.304, 10.333], [10.499, 1.698, 2.925], [12.184, 2.201, 10.628], [0.856, 8.8, 0.225], [2.712, 0.37, 12.893], [5.733, 3.939, 0.411], [3.863, 12.763, 6.799], [11.207, 9.913, 11.135], [1.483, 3.389, 13.693], [9.294, 4.265, 11.637], [2.509, 7.177, 4.736], [8.279, 10.265, 7.307], [3.797, 3.572, 5.748], [8.708, 1.909, 9.187], [12.458, 4.475, 2.457], [1.911, 1.553, 7.831], [7.341, 3.172, 2.149], [9.729, 8.301, 6.902], [1.368, 13.391, 2.274], [13.56, 8.183, 6.236], [13.327, 13.629, 9.332], [4.368, 0.483, 0.483], [10.598, 7.708, 12.089], [1.854, 6.801, 13.493], [10.555, 11.39, 0.069], [12.218, 10.289, 2.48], [13.695, 4.931, 4.593], [2.348, 12.808, 9.701], [4.75, 5.583, 6.824], [0.827, 11.88, 5.492], [5.672, 8.407, 2.547], [13.99, 1.578, 4.444], [9.089, 13.714, 9.046]], "S": [[1.145, 5.217, 0.673], [12.959, 3.023, 5.79], [11.749, 14.269, 10.845], [1.829, 9.774, 12.669], [0.775, 11.42, 3.284], [11.804, 12.391, 1.707], [10.793, 2.697, 12.343], [7.138, 13.312, 7.994], [10.977, 7.003, 3.873], [2.31, 13.637, 5.443], [2.074, 3.728, 7.285], [3.138, 10.664, 9.571], [10.458, 9.45, 1.27], [3.195, 4.112, 12.408], [4.274, 7.956, 0.846], [12.785, 7.909, 8.518]], "Se": [[9.185, 13.326, 4.943], [1.498, 1.819, 10.187], [8.61, 6.176, 7.156], [3.753, 13.038, 2.107], [0.887, 12.346, 0.178], [12.4, 6.84, 13.411], [4.878, 8.016, 11.26], [10.26, 4.035, 3.385], [3.022, 4.935, 3.9], [7.259, 6.681, 2.049], [0.344, 12.485, 10.983], [10.916, 2.678, 8.648], [3.949, 13.188, 11.456], [2.475, 10.151, 5.951], [12.69, 13.936, 5.017], [8.212, 9.742, 9.652], [11.195, 10.471, 4.693], [12.445, 10.854, 12.947], [2.325, 7.572, 8.529]], "Te": [[5.633, 11.772, 4.95], [6.715, 7.072, 9.608], [6.906, 5.73, 5.288], [14.256, 6.634, 11.659], [5.887, 9.529, 6.538], [2.772, 2.305, 1.494], [0.327, 7.581, 3.373], [4.496, 0.888, 7.813], [7.821, 9.442, 13.646], [8.137, 13.048, 11.455], [8.469, 1.275, 0.671], [10.757, 5.981, 10.136], [5.765, 1.879, 3.685], [12.256, 11.539, 8.102], [5.487, 4.596, 9.117], [6.65, 2.246, 12.944], [6.796, 10.647, 1.601], [9.432, 5.208, 14.087], [8.002, 2.459, 6.715]]}}, "structure_relaxed_by_dft": {"cubic_cell_side_angstrom": 14.357, "positions_angstrom": {"As": [[7.314, 0.04, 5.882], [12.757, 2.129, 2.164], [1.231, 6.566, 6.884], [9.754, 8.717, 4.399], [6.885, 6.038, 14.114], [13.354, 9.708, 9.82], [2.968, 11.17, 14.037], [1.613, 9.911, 8.342], [5.696, 10.091, 12.29], [12.17, 6.34, 5.747], [2.777, 9.497, 1.574], [10.727, 0.883, 5.391], [3.733, 2.257, 11.535], [6.546, 11.361, 10.279], [10.457, 1.879, 3.048], [12.14, 2.248, 10.69], [0.771, 8.806, 0.266], [2.531, 0.475, 12.883], [5.782, 3.828, 0.4], [3.857, 12.82, 6.8], [11.233, 9.815, 11.154], [1.796, 3.41, 14.057], [9.211, 4.25, 11.675], [2.661, 7.304, 4.956], [8.383, 10.318, 7.191], [4.0, 3.558, 5.915], [8.74, 1.925, 9.16], [12.455, 4.601, 2.448], [1.935, 1.526, 7.949], [7.326, 3.129, 2.283], [9.758, 8.268, 6.852], [1.225, 13.354, 2.238], [13.771, 8.199, 6.34], [13.35, 13.732, 9.349], [4.231, 0.402, 0.425], [10.636, 7.65, 12.23], [1.795, 6.827, 13.609], [10.569, 11.413, 0.064], [12.278, 10.332, 2.478], [13.828, 4.889, 4.558], [2.325, 12.897, 9.738], [4.661, 5.516, 7.332], [0.772, 11.916, 5.579], [5.556, 8.359, 2.525], [13.993, 1.624, 4.299], [9.161, 13.798, 8.948]], "S": [[1.152, 5.245, 0.805], [12.915, 2.992, 5.697], [11.724, 14.357, 10.82], [1.716, 9.756, 12.708], [0.767, 11.42, 3.348], [11.889, 12.42, 1.648], [10.597, 2.55, 12.32], [7.153, 13.391, 7.941], [11.335, 7.19, 3.815], [2.197, 13.737, 5.591], [1.839, 3.284, 6.541], [3.154, 10.777, 9.735], [10.455, 9.508, 1.333], [3.403, 4.213, 12.73], [4.247, 7.924, 0.758], [12.781, 7.964, 8.527]], "Se": [[9.275, 13.371, 4.915], [1.816, 2.709, 10.101], [8.571, 6.171, 7.02], [3.617, 13.042, 2.062], [0.804, 12.244, 0.163], [12.412, 6.759, 13.567], [4.921, 8.108, 11.252], [10.273, 4.239, 3.426], [3.588, 5.145, 4.1], [7.219, 6.671, 2.073], [0.329, 12.646, 11.036], [10.948, 2.755, 8.658], [3.944, 13.486, 11.454], [2.485, 10.243, 6.051], [12.74, 13.978, 4.763], [8.17, 9.742, 9.541], [11.31, 10.54, 4.746], [12.427, 10.81, 12.969], [2.385, 7.683, 8.687]], "Te": [[5.574, 11.973, 4.85], [6.789, 7.034, 9.71], [6.541, 5.849, 5.423], [14.253, 6.622, 11.789], [6.082, 9.627, 6.153], [3.189, 2.364, 1.848], [0.574, 7.586, 3.435], [4.501, 0.901, 7.814], [7.795, 9.445, 13.725], [8.248, 13.095, 11.356], [8.576, 1.305, 0.862], [10.797, 5.931, 10.277], [5.628, 1.594, 3.471], [12.279, 11.604, 8.245], [5.781, 4.429, 9.401], [6.702, 2.072, 13.077], [6.722, 10.609, 1.612], [9.35, 5.2, 14.129], [8.107, 2.479, 6.683]]}}, "run_times": ["melt and quench on a learned NEP in LAMMPS, and an anneal on PET-MAD-S 1.6, 6 runs (100 atoms): 1,164 to 1,198 s each on 4 vCPUs (AMD EPYC).", "r²SCAN+rVV10 relaxation in VASP, 6 runs (100 atoms): 826 to 1,641 s each on 16 vCPUs (AMD EPYC).", "r²SCAN response to a field in VASP, 4 runs (100 atoms): 2,037 to 7,406 s each on 16 vCPUs (AMD EPYC).", "r²SCAN+rVV10 force constants in VASP, 4 runs (100 atoms): 490 to 729 s each on 16 vCPUs (AMD EPYC, Intel Xeon).", "r²SCAN+rVV10 elastic constants in VASP, 6 runs (100 atoms): 923 to 1,245 s each on 16 vCPUs (AMD EPYC).", "HSE06 levels in VASP, 4 runs (100 atoms): 208 to 259 s each on 16 vCPUs (AMD EPYC).", "r²SCAN optical spectrum in VASP, 4 runs (100 atoms): 565 to 2,034 s each on 16 vCPUs (AMD EPYC, Intel Xeon)."]}